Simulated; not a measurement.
{"formula": "CaRhIn4", "space_group": "Pmma", "property": "surface energy and work function", "of": {"face": "(0 0 1)", "termination": "Ca, with 2 In at 0.64 Å beneath it as cut"}, "method": {"name": "r²SCAN on a slab", "program": "dft", "known_error": "In our r²SCAN tests, work functions were 0.2 eV too low on average and up to 0.7 (37 faces of 16 crystals), and five elements' mean surface energies within 21% of measurement; compounds' are untested."}, "notes": ["The surface stress is rough: in our test on one face of a metal, it went from 0.8 to 1.9 N/m with the mesh and the thickness.", "The cut breaks 21.6 Ca–In (3.42 Å), 5.4 Ca–Rh (3.05 Å) and 5.4 In–In (3.01 Å) bonds per nm², for the two new faces together.", "The slab is bare and stoichiometric. A learned potential (PET-OMat) chose its cut and starting positions, from which r²SCAN relaxed it. A reconstruction may have been missed, and no other thickness was tried."], "values": {"surface_energy_J_per_m2": 0.86, "work_function_eV": 3.47, "tensile_surface_stress_averaged_over_directions_N_per_m": 1.4, "outer_atoms_move_out_from_slab_middle_A": {"Ca": -0.18}}, "structure": {"cell": {"a": 8.681, "b": 4.263, "c": 7.468}, "sites": [["Ca", "2e", 0.25, 0, 0.3992], ["Rh", "2e", 0.25, 0, 0.8073], ["In", "2a", 0, 0, 0], ["In", "2f", 0.25, 0.5, 0.0655], ["In", "4j", 0.0654, 0.5, 0.6863]], "relaxed_in": "r²SCAN", "starting_structure": "a calculated one from the Materials Project", "slab": {"atoms": 24, "thickness_A": 14.9, "surface_cell": {"a": 4.26, "b": 8.68, "gamma": 90.0}}}, "ground_state": {"method": "r²SCAN", "program": "dft", "energy_above_hull_meV_per_atom": 0, "magnetic_order": "none"}, "run_times": {"this_property": ["The learned potential PET-OMat, first guess at the structure, which DFT may not use (12 atoms): 9 s on 4 vCPUs (AMD EPYC).", "The learned potential PET-OMat, screening and relaxations of candidate slabs, 4 runs (at most 112 atoms): from 49 s (1 face) to 3.0 min (13 faces) on 16 vCPUs, summing to 5.7 min.", "r²SCAN relaxation in a fixed cell, 5 runs (cell with vacuum): from 34 s (24 atoms, 45 k-points, 5 steps) to 2.0 min (48 atoms, 20 k-points, 6 steps) on 16 vCPUs (AMD EPYC), summing to 7.3 min.", "r²SCAN single point, 10 runs: from 18 s (12 atoms, 819 k-points) to 1.8 min (48 atoms, 52 k-points, cell with vacuum) on 16 vCPUs (AMD EPYC), summing to 9.5 min.", "Together these used 6.0 vCPU-hours.", "These runs were for 5 cuts of its faces together."]}}